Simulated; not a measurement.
{"formula": "Ta2W2O11", "space_group": "R-3m", "property": "large polarons", "method": {"name": "r²SCAN+rVV10, by Fröhlich's model and Feynman's solution of it, from the band masses, the Born charges and the vibrations at Γ, with the response to a field in r²SCAN", "program": "dft", "known_error": "In our tests on six simple semiconductors and halides, the electrons' coupling lay within 20% of the value that follows from measurements in five (listed by Devreese, arXiv:cond-mat/0004497) and was half of it in CuCl (whose measured phonon we took from memory), and holes, edges of d or f bands and compounds of Pb, Bi or Po weren't tested."}, "notes": ["Spin–orbit coupling is left out. Where the edge is made of the p, d or f levels of Ta or W, it can change a mass severalfold, and the other values change with the mass.", "Masses are in electron masses, at the polar phonons' energy from each band edge, and α is the Fröhlich coupling. The model leaves out short-range forces, which can trap a carrier whatever its α.", "Here k is in the reciprocal vectors of the cell that is given.", "The remaining notes are on the crystal's structure and ground state.", "In a wide-gap oxide of Ti, V, Nb, Ta, Mo or W, the gap in r²SCAN+rVV10 is typically 0 to 15% below the measured edge of absorption, by our tests.", "With spin–orbit coupling a gap in r²SCAN+rVV10 is usually too narrow, so it needn't be nearer the real one than the gap without."], "caution": "Some of these results are doubtful; see the notes after them.", "structure": {"cell": {"a": 5.644, "c": 24.98}, "sites": [["Ta", "6c", 0, 0, 0.1271], ["W", "6c", 0, 0, 0.3843], ["O", "6c", 0, 0, 0.3153], ["O", "9d", 0.5, 0, 0.5], ["O", "18h", 0.1611, 0.8389, 0.0754]], "relaxed_in": "r²SCAN+rVV10", "starting_structure": "a calculated one from the Open Quantum Materials Database"}, "values": {"electron_frohlich_coupling": null, "electron_polaron_binding_meV": null, "electron_polaron_mass_m_e": null, "hole_frohlich_coupling": null, "hole_polaron_binding_meV": null, "hole_polaron_mass_m_e": null, "mean_longitudinal_polar_phonon_meV": null}, "ground_state": {"method": "r²SCAN+rVV10", "program": "dft", "energy_above_hull_meV_per_atom": 58, "magnetic_order": "none"}, "notes_on_the_results": {"notes": ["A vibration at Γ is too near zero to tell whether the crystal would distort. It lies at 23i cm⁻¹, and its kinetic energy is 80% O and 12% W.", "ε∞ is 4.02. What follows is for the undistorted crystal, and leaves out any vibration that stays imaginary with the long wave's own field. By the others, 1/ε∞ − 1/ε₀, as a mean over directions, is 0.196. The longitudinal polar modes that screen most lie between 26 and 123 meV. One mean stands for them only roughly. Of all this, only ε∞ counts as a value.", "Electrons, at Γ: the conductivity mass is 0.82, and α uses ⟨√m⟩² = 0.83, over 2 bands. Summed over the polar modes, α is 2.59, and with a mean phonon of 70 meV the length √(ħ/2mω) is 8.1 Å. The polaron is bound by 189 meV, and its mass is 1.4. The bands' mixing, which is left out, would make the polaron heavier. By direction and band, the masses run from about 0.42 to 1.7 or more, so one mass stands for them only roughly. None of these numbers for the electrons counts as a value, since the crystal may distort.", "Holes, at the zone-boundary point k = (0, 0, 1.5): the conductivity mass is 3.7, and α uses ⟨√m⟩² = 5.3, over 3 bands. Summed over the polar modes, α is 6.58, and with a mean phonon of 71 meV the length √(ħ/2mω) is 3.2 Å. The polaron is bound by 530 meV, and its mass is 110. With the band's anisotropy, the coupling is taken to add to the polaron's mass as α = 7.98 would in a round band. The bands' mixing, which is left out, would make the polaron heavier. By direction and band, the masses run from about 1.1 to 16 or more, so one mass stands for them only roughly. The polaron's binding and mass are unsure, since so strongly coupled a carrier may well trap itself and hop, which a large polaron's model doesn't describe. None of these numbers for the holes counts as a value, since the crystal may distort, and since in r²SCAN+rVV10 another valley, or a flat stretch of the band, lies within 0.05 eV of their edge, and the model leaves that out."]}, "run_times": {"this_property": ["r²SCAN+rVV10 finite-difference Γ-point phonons with their ground state (15 atoms, 49 k-points): 4.4 min on 16 vCPUs (AMD EPYC).", "r²SCAN DFPT permittivity and Born charges with their ground state (15 atoms, 49 k-points, 64-point k-mesh for the field's response in a reduced basis): 71 s on 16 vCPUs (AMD EPYC).", "r²SCAN+rVV10 single point with band energies, 2 runs (15 atoms, 49 k-points, bands at 56 k-points): 8 s each on 16 vCPUs (AMD EPYC).", "r²SCAN+rVV10 single point with band energies, 2 runs (15 atoms, 49 k-points, bands at 5 k-points): 7 s each on 4 vCPUs (AMD EPYC).", "Together these used 95 vCPU-minutes."]}}